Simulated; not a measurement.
{"formula": "SbS2", "space_group": "C2/m", "property": "dielectric response", "method": {"name": "r²SCAN perturbation theory for the field, and r²SCAN+rVV10 finite displacements for the vibrations, at 0 K", "program": "dft", "known_error": "In our tests against measurements, in r²SCAN, electronic permittivities of main-group and closed-shell compounds were typically 4% too high (65 crystals)."}, "notes": ["In our tests on crystals that have gaps under 1.5 eV and no Pb or Bi, the electronic permittivity was up to 40% off.", "The indices and the reflectance, at normal incidence, hold well below the gap and above the vibrations, and the polarisability is by Clausius and Mossotti's relation. A single permittivity is a mean over directions, and the single index and the reflectance follow from the mean electronic permittivity. The principal indices are listed lowest first, and the birefringence is their spread.", "Tensors have x along a and y in the plane of a and b, and a Born tensor is that of the atom at its site's listed position, with a row for each direction of the field. An element's sites are numbered in the structure's order.", "The listed frequencies are harmonic, at Γ and transverse, with each degenerate set given once. Stability away from Γ wasn't calculated.", "The values leave out spin–orbit coupling.", "The remaining notes are on the crystal's structure and ground state.", "The gap in r²SCAN+rVV10 is typically 20 to 30% too narrow, by our tests."], "structure": {"cell": {"a": 15.302, "b": 3.91, "c": 11.586, "beta": 124.03}, "sites": [["Sb", "4i", 0.1174, 0, 0.4148], ["Sb", "4i", 0.1868, 0, 0.0783], ["S", "4i", 0.168, 0, 0.8527], ["S", "4i", 0.2874, 0, 0.6442], ["S", "4i", 0.4187, 0, 0.4486], ["S", "4i", 0.4686, 0, 0.0597]], "relaxed_in": "r²SCAN+rVV10", "starting_structure": "a calculated one from the Open Quantum Materials Database"}, "values": {"static_permittivity": null, "electronic_permittivity": 10.7, "ionic_permittivity": null, "refractive_index": 3.27, "principal_refractive_indices": [2.66, 3.467, 3.596], "birefringence": 0.936, "reflectance_below_the_gap": 0.282, "electronic_polarisability_Å3_per_formula_unit": 13.1, "static_permittivity_tensor": null, "electronic_permittivity_tensor": [[12.0, 0, 0.01], [0, 12.9, 0], [0.01, 0, 7.08]], "born_charges_e": [{"site": "Sb1", "mean": 4.5, "tensor": [[4.47, 0, -0.34], [0, 6.74, 0], [-0.18, 0, 2.29]]}, {"site": "Sb2", "mean": 4.54, "tensor": [[4.45, 0, 0.16], [0, 6.74, 0], [0.12, 0, 2.43]]}, {"site": "S1", "mean": -2.63, "tensor": [[-3.02, 0, 0.57], [0, -3.52, 0], [-0.09, 0, -1.34]]}, {"site": "S2", "mean": -2.75, "tensor": [[-2.91, 0, -0.27], [0, -3.81, 0], [0.33, 0, -1.52]]}, {"site": "S3", "mean": -1.74, "tensor": [[-1.42, 0, 1.32], [0, -3.05, 0], [0.34, 0, -0.75]]}, {"site": "S4", "mean": -1.93, "tensor": [[-1.57, 0, -1.44], [0, -3.09, 0], [-0.51, 0, -1.12]]}], "infrared_active_frequencies_cm-1": [22, 24, 37, 62, 77, 137, 138, 184, 188, 196, 201, 235, 242, 321, 337], "permittivity_that_each_adds": null, "other_optical_frequencies_cm-1": [47, 49, 68, 75, 121, 139, 144, 154, 226, 232, 237, 240, 274, 275, 324, 332, 476, 482], "highest_polar_longitudinal_frequency_cm-1": 344}, "ground_state": {"method": "r²SCAN+rVV10", "program": "dft", "energy_above_hull_meV_per_atom": 7, "magnetic_order": "none"}, "notes_on_the_results": {"notes": ["Light that passes straight through the layers has indices of 3.467 and 3.596, which differ by 0.130.", "The static permittivity is too unsure to count as a result. A polar vibration, at 24 cm⁻¹, is too near zero to tell whether the crystal would distort, since for such a vibration a real frequency under 25 cm⁻¹ can't be told from an imaginary one. As calculated, the static permittivity would be 1147 along b, and from 9.13 to 22.5 in the plane of a and c, with a mean of 393. The lowest vibration that adds 0.1 or more is at 22 cm⁻¹ (kinetic energy 95% Sb). The polar vibrations' mean frequency, weighted by what each adds and taken over inverse squares, is only roughly 24 cm⁻¹.", "The lowest optical vibration's kinetic energy is 95% Sb, and the highest one's 100% S.", "The structure's symmetry forbids piezoelectricity."]}, "run_times": {"this_property": ["r²SCAN+rVV10 finite-difference Γ-point phonons with their ground state (12 atoms, 54 k-points): 78 s on 16 vCPUs (AMD EPYC).", "r²SCAN DFPT permittivity and Born charges with their ground state (12 atoms, 54 k-points, further k-points of its own for the field's response): 45 s on 16 vCPUs (AMD EPYC).", "Together these used 33 vCPU-minutes."]}}